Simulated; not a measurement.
{"formula": "Rb2Pd(NO2)2Cl2", "space_group": "Cmce", "property": "infrared spectrum", "method": {"name": "r²SCAN, from the harmonic vibrations at Γ and the Born charges", "program": "dft", "known_error": "In our tests of r²SCAN on 200 measured infrared and Raman lines of 41 crystals, half of the frequencies were within 1.6% and nine in ten within 7%, soft ones worst, but no intensity was compared with a measurement."}, "notes": ["By symmetry, the optical modes are 7Ag + 8B1g + 8B2g + 7B3g, seen in Raman spectra alone; 10B1u + 10B2u + 6B3u, seen in infrared spectra alone; and 7Au, seen in neither.", "Only a few kinds of bond are examined in naming a mode's motion, so it may also stretch others.", "The lines are at their harmonic, transverse frequencies, and a negative one is imaginary. Stability away from Γ wasn't calculated. Intensities are areas, averaged over directions and for a mole of the formula as it's written. A relative one has the largest as 100, and is null where symmetry forbids the line. Brackets give the direction of the field that is absorbed. Only the main shares of the kinetic energy are given.", "The remaining notes are on the crystal's structure and ground state.", "In our tests on compounds of Rh, Ir, Pd, Pt or Au with oxygen or a halogen, the gap in r²SCAN was typically 30 to 50% narrower than HSE06's, which may itself be too wide."], "caution": "Some of these results are doubtful; see the notes after them.", "structure": {"cell": {"a": 15.186, "b": 7.646, "c": 7.745}, "sites": [["Rb", "8d", 0.3632, 0, 0], ["Pd", "4a", 0, 0, 0], ["N", "8d", 0.1332, 0, 0], ["Cl", "8f", 0, 0.2146, 0.2151], ["O", "16g", 0.1741, 0.104, 0.9075]], "relaxed_in": "r²SCAN", "starting_structure": "a measured one from the Crystallography Open Database"}, "values": {"infrared_active_lines": 26, "strongest_line_cm-1": null, "as_calculated_for_the_unstable_structure": {"strongest_line_cm-1": 1336, "its_intensity_km_per_mol": 1002, "total_intensity_km_per_mol": 3366, "highest_polar_longitudinal_frequency_cm-1": 1433, "lines": [{"frequency_cm-1": -46, "symmetry": "B3u (∥ a)", "relative_intensity": 0, "raman_active": false, "kinetic_energy": "O 100%", "motion": "turns NO₂ groups"}, {"frequency_cm-1": 37, "symmetry": "Au", "relative_intensity": null, "raman_active": false, "kinetic_energy": "O 87%", "motion": "turns NO₂ groups"}, {"frequency_cm-1": 39, "symmetry": "Ag", "relative_intensity": null, "raman_active": true, "kinetic_energy": "O 100%", "motion": "turns NO₂ groups"}, {"frequency_cm-1": 39, "symmetry": "B3g", "relative_intensity": null, "raman_active": true, "kinetic_energy": "O 93%", "motion": "turns NO₂ groups"}, {"frequency_cm-1": 41, "symmetry": "B1g", "relative_intensity": null, "raman_active": true, "kinetic_energy": "Rb 64%, Cl 17%"}, {"frequency_cm-1": 43, "symmetry": "B1u (∥ c)", "relative_intensity": 0, "raman_active": false, "kinetic_energy": "Rb 50%, O 19%, Pd 16%"}, {"frequency_cm-1": 49, "symmetry": "B2g", "relative_intensity": null, "raman_active": true, "kinetic_energy": "Rb 100%"}, {"frequency_cm-1": 53, "symmetry": "B1g", "relative_intensity": null, "raman_active": true, "kinetic_energy": "Rb 60%, O 24%"}, {"frequency_cm-1": 55, "symmetry": "B2g", "relative_intensity": null, "raman_active": true, "kinetic_energy": "Rb 69%, Cl 18%"}, {"frequency_cm-1": 55, "symmetry": "B2u (∥ b)", "relative_intensity": 0, "raman_active": false, "kinetic_energy": "Rb 82%"}, {"frequency_cm-1": 57, "symmetry": "B1u (∥ c)", "relative_intensity": 3, "raman_active": false, "kinetic_energy": "Rb 64%, Pd 21%"}, {"frequency_cm-1": 57, "symmetry": "B1g", "relative_intensity": null, "raman_active": true, "kinetic_energy": "Rb 70%, O 19%"}, {"frequency_cm-1": 63, "symmetry": "Au", "relative_intensity": null, "raman_active": false, "kinetic_energy": "Rb 61%, O 21%"}, {"frequency_cm-1": 63, "symmetry": "B2u (∥ b)", "relative_intensity": 3, "raman_active": false, "kinetic_energy": "Rb 54%, Pd 18%"}, {"frequency_cm-1": 71, "symmetry": "B2g", "relative_intensity": null, "raman_active": true, "kinetic_energy": "O 36%, Rb 30%, Cl 24%"}, {"frequency_cm-1": 73, "symmetry": "B2u (∥ b)", "relative_intensity": 1, "raman_active": false, "kinetic_energy": "Pd 49%, O 19%, Rb 19%"}, {"frequency_cm-1": 76, "symmetry": "B1u (∥ c)", "relative_intensity": 0, "raman_active": false, "kinetic_energy": "Rb 43%, Pd 31%, O 15%"}, {"frequency_cm-1": 76, "symmetry": "B3g", "relative_intensity": null, "raman_active": true, "kinetic_energy": "Rb 91%"}, {"frequency_cm-1": 80, "symmetry": "Ag", "relative_intensity": null, "raman_active": true, "kinetic_energy": "Cl 100%"}, {"frequency_cm-1": 88, "symmetry": "B3u (∥ a)", "relative_intensity": 5, "raman_active": false, "kinetic_energy": "Rb 61%, Pd 20%"}, {"frequency_cm-1": 89, "symmetry": "Ag", "relative_intensity": null, "raman_active": true, "kinetic_energy": "Rb 100%"}, {"frequency_cm-1": 93, "symmetry": "Au", "relative_intensity": null, "raman_active": false, "kinetic_energy": "Pd 36%, Rb 30%"}, {"frequency_cm-1": 96, "symmetry": "B2g", "relative_intensity": null, "raman_active": true, "kinetic_energy": "O 79%, N 20%", "motion": "shifts NO₂ groups"}, {"frequency_cm-1": 97, "symmetry": "B1g", "relative_intensity": null, "raman_active": true, "kinetic_energy": "O 76%, N 19%", "motion": "shifts NO₂ groups"}, {"frequency_cm-1": 108, "symmetry": "B1u (∥ c)", "relative_intensity": 0, "raman_active": false, "kinetic_energy": "O 50%, Pd 26%, Cl 20%"}, {"frequency_cm-1": 114, "symmetry": "B2u (∥ b)", "relative_intensity": 0, "raman_active": false, "kinetic_energy": "O 43%, Cl 37%"}, {"frequency_cm-1": 122, "symmetry": "B3g", "relative_intensity": null, "raman_active": true, "kinetic_energy": "Cl 86%"}, {"frequency_cm-1": 123, "symmetry": "B2u (∥ b)", "relative_intensity": 1, "raman_active": false, "kinetic_energy": "Cl 47%, O 41%"}, {"frequency_cm-1": 124, "symmetry": "B1u (∥ c)", "relative_intensity": 1, "raman_active": false, "kinetic_energy": "Cl 67%, O 26%"}, {"frequency_cm-1": 132, "symmetry": "B1g", "relative_intensity": null, "raman_active": true, "kinetic_energy": "Cl 67%, O 26%"}, {"frequency_cm-1": 136, "symmetry": "B2g", "relative_intensity": null, "raman_active": true, "kinetic_energy": "Cl 58%, O 34%"}, {"frequency_cm-1": 138, "symmetry": "Au", "relative_intensity": null, "raman_active": false, "kinetic_energy": "Cl 82%"}, {"frequency_cm-1": 146, "symmetry": "B1u (∥ c)", "relative_intensity": 3, "raman_active": false, "kinetic_energy": "O 57%, Pd 22%, Cl 17%"}, {"frequency_cm-1": 148, "symmetry": "B2u (∥ b)", "relative_intensity": 4, "raman_active": false, "kinetic_energy": "O 58%, Pd 21%, Cl 16%"}, {"frequency_cm-1": 152, "symmetry": "B3u (∥ a)", "relative_intensity": 0, "raman_active": false, "kinetic_energy": "Cl 77%"}, {"frequency_cm-1": 247, "symmetry": "B1g", "relative_intensity": null, "raman_active": true, "kinetic_energy": "O 87%", "motion": "turns NO₂ groups"}, {"frequency_cm-1": 248, "symmetry": "B2g", "relative_intensity": null, "raman_active": true, "kinetic_energy": "O 86%", "motion": "turns NO₂ groups"}, {"frequency_cm-1": 259, "symmetry": "B3g", "relative_intensity": null, "raman_active": true, "kinetic_energy": "O 49%, Cl 35%, N 16%", "motion": "shifts NO₂ groups"}, {"frequency_cm-1": 262, "symmetry": "Ag", "relative_intensity": null, "raman_active": true, "kinetic_energy": "Cl 93%"}, {"frequency_cm-1": 274, "symmetry": "Ag", "relative_intensity": null, "raman_active": true, "kinetic_energy": "O 70%, N 23%", "motion": "shifts NO₂ groups"}, {"frequency_cm-1": 281, "symmetry": "B3u (∥ a)", "relative_intensity": 12, "raman_active": false, "kinetic_energy": "O 45%, Pd 43%", "motion": "shifts NO₂ groups"}, {"frequency_cm-1": 283, "symmetry": "Au", "relative_intensity": null, "raman_active": false, "kinetic_energy": "O 46%, Pd 42%", "motion": "shifts NO₂ groups"}, {"frequency_cm-1": 299, "symmetry": "B3g", "relative_intensity": null, "raman_active": true, "kinetic_energy": "Cl 65%, O 27%"}, {"frequency_cm-1": 329, "symmetry": "B2u (∥ b)", "relative_intensity": 6, "raman_active": false, "kinetic_energy": "Cl 62%, Pd 33%"}, {"frequency_cm-1": 330, "symmetry": "B1u (∥ c)", "relative_intensity": 6, "raman_active": false, "kinetic_energy": "Cl 64%, Pd 33%"}, {"frequency_cm-1": 350, "symmetry": "B1u (∥ c)", "relative_intensity": 0, "raman_active": false, "kinetic_energy": "O 63%, Pd 19%, N 17%", "motion": "turns NO₂ groups"}, {"frequency_cm-1": 352, "symmetry": "B2u (∥ b)", "relative_intensity": 0, "raman_active": false, "kinetic_energy": "O 62%, Pd 19%, N 17%", "motion": "turns NO₂ groups"}, {"frequency_cm-1": 513, "symmetry": "B1g", "relative_intensity": null, "raman_active": true, "kinetic_energy": "N 83%, O 16%", "motion": "turns NO₂ groups"}, {"frequency_cm-1": 515, "symmetry": "B2g", "relative_intensity": null, "raman_active": true, "kinetic_energy": "N 82%, O 17%", "motion": "turns NO₂ groups"}, {"frequency_cm-1": 628, "symmetry": "B1u (∥ c)", "relative_intensity": 6, "raman_active": false, "kinetic_energy": "N 83%", "motion": "turns NO₂ groups"}, {"frequency_cm-1": 630, "symmetry": "B2u (∥ b)", "relative_intensity": 6, "raman_active": false, "kinetic_energy": "N 83%", "motion": "turns NO₂ groups"}, {"frequency_cm-1": 837, "symmetry": "B3u (∥ a)", "relative_intensity": 13, "raman_active": false, "kinetic_energy": "O 75%, N 25%", "motion": "bends NO₂ groups"}, {"frequency_cm-1": 837, "symmetry": "Au", "relative_intensity": null, "raman_active": false, "kinetic_energy": "O 75%, N 25%", "motion": "bends NO₂ groups"}, {"frequency_cm-1": 839, "symmetry": "B3g", "relative_intensity": null, "raman_active": true, "kinetic_energy": "O 76%, N 24%", "motion": "bends NO₂ groups"}, {"frequency_cm-1": 842, "symmetry": "Ag", "relative_intensity": null, "raman_active": true, "kinetic_energy": "O 77%, N 23%", "motion": "bends NO₂ groups"}, {"frequency_cm-1": 1336, "symmetry": "B3u (∥ a)", "relative_intensity": 100, "raman_active": false, "kinetic_energy": "N 51%, O 49%", "motion": "stretches N–O symmetrically"}, {"frequency_cm-1": 1337, "symmetry": "Au", "relative_intensity": null, "raman_active": false, "kinetic_energy": "N 51%, O 49%", "motion": "stretches N–O symmetrically"}, {"frequency_cm-1": 1356, "symmetry": "B3g", "relative_intensity": null, "raman_active": true, "kinetic_energy": "N 51%, O 49%", "motion": "stretches N–O symmetrically"}, {"frequency_cm-1": 1373, "symmetry": "Ag", "relative_intensity": null, "raman_active": true, "kinetic_energy": "N 52%, O 48%", "motion": "stretches N–O symmetrically"}, {"frequency_cm-1": 1394, "symmetry": "B1u (∥ c)", "relative_intensity": 77, "raman_active": false, "kinetic_energy": "N 65%, O 35%", "motion": "stretches N–O antisymmetrically"}, {"frequency_cm-1": 1395, "symmetry": "B1g", "relative_intensity": null, "raman_active": true, "kinetic_energy": "N 64%, O 36%", "motion": "stretches N–O antisymmetrically"}, {"frequency_cm-1": 1413, "symmetry": "B2u (∥ b)", "relative_intensity": 88, "raman_active": false, "kinetic_energy": "N 65%, O 35%", "motion": "stretches N–O antisymmetrically"}, {"frequency_cm-1": 1414, "symmetry": "B2g", "relative_intensity": null, "raman_active": true, "kinetic_energy": "N 63%, O 37%", "motion": "stretches N–O antisymmetrically"}]}}, "ground_state": {"method": "r²SCAN", "program": "dft", "energy_above_hull_meV_per_atom": 48, "magnetic_order": "none"}, "notes_on_the_results": {"notes": ["The second strongest line, at 1413 cm⁻¹, is 88% as strong as the strongest, so a small error could make them change places. No line or strength counts as a value, since the structure is unstable.", "The Born charges, as means over directions and each element's atoms, are 1.25 for Rb, 0.67 for Pd, 1.77 for N, −0.78 for Cl and −1.29 for O. A line's dipole needn't follow from the mean Born charges, since their principal values run from 0.05 to 1.22 for Pd, from 0.79 to 2.57 for N, from −1.22 to −0.29 for Cl and from −2.23 to −0.56 for O.", "An imaginary frequency means that in r²SCAN the crystal would distort along that vibration. Moving the atoms along the vibration at 46i cm⁻¹ would lower the space group to Aea2."]}, "run_times": {"this_property": ["r²SCAN DFPT Γ-point phonons, permittivity and Born charges with their ground state (22 atoms, 36 k-points, further k-points of its own for the field's response): 79 s on 16 vCPUs (AMD EPYC)."]}}